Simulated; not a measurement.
{"formula": "InGaN2", "space_group": "Pmc2_1", "property": "surface energy and band edges", "of": {"face": "(1 0 0)", "terminations": ["GaN, with InN at 1.67 Å beneath it as cut", "InN, with GaN at 1.67 Å beneath it as cut"]}, "method": {"name": "r²SCAN on a slab, with HSE06 for the band edges that are marked so", "program": "dft", "known_error": "In our tests on ten faces, ionisation energies were on average 0.4 eV off in HSE06 and 0.8 in r²SCAN, and up to 1.1 and 1.7 too low (MgO), and seven faces' affinities 0.3 and 0.4 eV off on average, and up to 0.9 and 1.2; the surface energy is untested."}, "notes": ["The cut breaks 6.3 Ga–N (1.98 Å) and 6.3 In–N (2.13 Å) bonds per nm², for the two new faces together.", "The slab's two sides differ, so its energy and stress are their means, and any pair of numbers is in the order of the terminations.", "The slab is bare and stoichiometric. A learned potential (PET-OMat) chose its cut and starting positions, from which r²SCAN relaxed it, with its middle held. A reconstruction may have been missed."], "structure": {"cell": {"a": 3.344, "b": 5.855, "c": 5.452}, "sites": [["In", "2a", 0, 0.1736, 0], ["Ga", "2b", 0.5, 0.3394, 0.499], ["N", "2a", 0, 0.1838, 0.6014], ["N", "2b", 0.5, 0.3573, 0.1423]], "relaxed_in": "r²SCAN", "starting_structure": "an ordered model of a disordered alloy, made by putting other elements into a structure from the Materials Project or the Crystallography Open Database and relaxing it with the learned potential PET-OMat", "slab": {"atoms": 48, "thickness_A": 20.1, "surface_cell": {"a": 5.45, "b": 5.86, "gamma": 90.0}}}, "values": {"mean_surface_energy_J_per_m2": 1.61, "ionisation_energy_eV": [6.11, 4.98], "electron_affinity_eV": [5.26, 4.13], "ionisation_energy_hse06_eV": [6.53, 5.32], "electron_affinity_hse06_eV": [4.94, 3.73], "mean_tensile_surface_stress_averaged_over_directions_N_per_m": -0.4, "outer_atoms_move_out_from_slab_middle_A": [{"Ga": -0.28, "N": 0.05}, {"In": -0.1, "N": -0.04}]}, "ground_state": {"method": "r²SCAN", "program": "dft", "energy_above_hull_meV_per_atom": 33, "magnetic_order": "none"}, "notes_on_the_results": {"notes": ["The remaining notes are on the crystal's structure and ground state.", "At its size, the gap in r²SCAN is typically 20 to 40% too narrow, by our tests, and can be under half the real one."]}, "run_times": {"this_property": ["The learned potential PET-OMat, first guess at the structure, which DFT may not use (8 atoms): 11 s on 4 vCPUs (AMD EPYC).", "The learned potential PET-OMat, screening and relaxations of candidate slabs, 3 runs (at most 128 atoms): from 27 s (1 face) to 2.8 min (13 faces) on 16 vCPUs (Intel Xeon), summing to 3.8 min.", "r²SCAN relaxation in a fixed cell, 8 runs (cell with vacuum): from 9 s (24 atoms, 35 k-points, 5 steps) to 40 s (48 atoms, 20 k-points, 6 steps) on 16 vCPUs (AMD EPYC), summing to 3.2 min.", "r²SCAN single point, 7 runs (cell with vacuum): from 18 s (32 atoms, 54 k-points) to 35 s (48 atoms, 30 k-points) on 16 vCPUs (AMD EPYC), summing to 3.1 min.", "r²SCAN single point, 9 runs: from 11 s (8 atoms, 330 k-points) to 56 s (24 atoms, 54 k-points, cell with vacuum) on 4 vCPUs (AMD EPYC), summing to 3.6 min.", "r²SCAN single point with band energies, 4 runs (cell with vacuum): from 41 s (32 atoms, 54 k-points, bands at 37 k-points) to 97 s (48 atoms, 30 k-points, bands at 28 k-points) on 16 vCPUs (AMD EPYC), summing to 3.9 min.", "r²SCAN single point with band energies, 2 runs (8 atoms, bands at 1 k-point): 8 s (160 k-points) and 9 s (250 k-points) on 4 vCPUs (AMD EPYC).", "HSE06 single point (8 atoms, 160 k-points): 10 s on 16 vCPUs (AMD EPYC).", "HSE06 single point, 4 runs (cell with vacuum): from 64 s (24 atoms, 15 k-points) to 5.7 min (32 atoms, 9 k-points) on 16 vCPUs (AMD EPYC), summing to 13 min.", "Together these used 7.5 vCPU-hours.", "These runs were for 4 cuts of its faces together."]}}